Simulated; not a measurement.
{"formula": "BaZrSeS2", "space_group": "P4/mmm", "property": "large polarons", "method": {"name": "r²SCAN+rVV10, by Fröhlich's model and Feynman's solution of it, from the band masses, the Born charges and the vibrations at Γ, with the response to a field in r²SCAN", "program": "dft", "known_error": "In our tests on six simple semiconductors and halides, the electrons' coupling lay within 20% of the value that follows from measurements in five (listed by Devreese, arXiv:cond-mat/0004497) and was half of it in CuCl (whose measured phonon we took from memory), and holes, edges of d or f bands and compounds of Pb, Bi or Po weren't tested."}, "caution": "Some of these results are doubtful; see the notes after them.", "structure": {"cell": {"a": 5.002, "c": 5.273}, "sites": [["Ba", "1a", 0, 0, 0], ["Zr", "1d", 0.5, 0.5, 0.5], ["Se", "1c", 0.5, 0.5, 0], ["S", "2e", 0, 0.5, 0.5]], "relaxed_in": "r²SCAN+rVV10", "starting_structure": "a calculated one from the Alexandria database"}, "values": {"electron_frohlich_coupling": null, "electron_polaron_binding_meV": null, "electron_polaron_mass_m_e": null, "hole_frohlich_coupling": null, "hole_polaron_binding_meV": null, "hole_polaron_mass_m_e": null, "mean_longitudinal_polar_phonon_meV": null}, "ground_state": {"method": "r²SCAN+rVV10", "program": "dft", "energy_above_hull_meV_per_atom": 59, "magnetic_order": "none"}, "notes_on_the_results": {"notes": ["A vibration at Γ is imaginary, at 30i cm⁻¹, so the crystal would distort. That vibration's kinetic energy is 54% Ba, 33% S and 12% Se. The model can't be solved with that vibration. ε∞, which doesn't depend on the vibrations, is 9.21.", "The remaining notes are on the crystal's structure and ground state.", "At its size, the gap in r²SCAN+rVV10 is typically 20 to 40% too narrow, by our tests, and can be under half the real one."]}, "run_times": {"this_property": ["r²SCAN+rVV10 finite-difference Γ-point phonons with their ground state, 2 runs (5 atoms): 10 s (180 k-points) and 22 s (686 k-points) on 16 vCPUs (AMD EPYC).", "r²SCAN DFPT permittivity and Born charges with their ground state (5 atoms, 180 k-points, 1,210-point k-mesh for the density and further k-points of its own for the field's response): 69 s on 4 vCPUs (Intel Xeon).", "r²SCAN+rVV10 single point with band energies, 8 runs (5 atoms, 180 k-points): from 7 s (bands at 5 k-points) to 11 s (bands at 49 k-points) on 4 vCPUs (Intel Xeon), summing to 72 s.", "Together these used 18 vCPU-minutes."]}}